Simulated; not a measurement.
{"formula": "MgZr2Cu2", "space_group": "P4_2/mnm", "property": "relaxed structure and formation energy", "method": {"name": "r²SCAN", "program": "dft", "known_error": "On alloys and other crystals with few anions or none in our tests, it missed measured formation enthalpies by 0.05 eV per atom and volumes by 1.5% on average. Its competing phases and elements may have used any of our builds. Put on one zero, their energies agreed within 0.13 meV per atom in nine of ten, but about one magnetic run in fifty ended in another state."}, "notes": ["A learned potential took the relaxation's first steps, and DFT finished it. No distortion of lower symmetry was looked for, except any that an order of spins or orbitals brings, so the crystal may be unstable against one.", "The hull is built from a list of measured and predicted phases of these elements, in the same method. Most of those were relaxed by a learned potential and then loosely by DFT, which in a few left the potential's cell as it was.", "In our tests the cohesive energies of 22 transition metals missed by 0.4 eV per atom on average, and a compound carries its elements' errors in proportion.", "The states at the Fermi level are averaged over about 0.1 eV.", "A label such as Zr1 counts that element's sites, in the structure's order.", "The formation energy is relative to hcp Mg, ω-Zr (lower in r²SCAN than its usual form) and fcc Cu.", "Our list of phases has no other structure of this formula, so none was compared."], "caution": "Some of these results are doubtful; see the notes after them.", "structure": {"cell": {"a": 7.338, "c": 6.661}, "sites": [["Mg", "4d", 0, 0.5, 0.25], ["Zr", "4f", 0.152, 0.152, 0], ["Zr", "4g", 0.3095, 0.6905, 0], ["Cu", "8j", 0.3761, 0.3761, 0.2027]], "relaxed_in": "r²SCAN", "before_relaxation": {"source": "a guess, made by putting other elements into another crystal's structure, and relaxing or resizing it with learned potentials", "space_group": "P4_2/mnm", "cell": {"a": 7.345, "c": 6.664}, "sites": [["Mg", "4d", 0, 0.5, 0.25], ["Zr", "4f", 0.1504, 0.1504, 0], ["Zr", "4g", 0.3047, 0.6953, 0], ["Cu", "8j", 0.3771, 0.3771, 0.1967]]}}, "values": {"formation_energy_eV_per_atom": -0.152, "energy_above_hull_meV_per_atom": 0, "cohesive_energy_eV_per_atom": 4.33, "band_gap_eV": 0.0, "states_at_fermi_level_per_eV_per_atom": 0.7, "unenhanced_sommerfeld_coefficient_mJ_per_K2_per_mol_of_atoms": 1.66, "density_g_per_cm3": 6.18, "volume_Å3_per_atom": 17.93, "magnetic_order": "ferromagnetic", "kind_of_order_is_decided_in_this_method": false, "net_moment_μB_per_formula_unit": 0.97, "dimensions_of_bonding": 3, "is_polar": false, "nearest_neighbours_Å": {"Cu–Cu": 2.57, "Zr–Cu": 2.69, "Mg–Cu": 2.92}, "neighbours": {"Mg": "4 Cu at 2.92 Å, 8 Zr (4 at 3.14 and 4 at 3.25 Å) and 2 Mg at 3.33 Å", "Zr1": "6 Cu (2 at 2.69 and 4 at 2.84 Å), 5 Zr (1 at 3.16, 2 at 3.35 and 2 at 3.58 Å) and 4 Mg at 3.25 Å", "Zr2": "6 Cu (4 at 2.72 and 2 at 2.76 Å), 4 Mg at 3.14 Å and 4 Zr (2 at 3.35 and 2 at 3.58 Å)", "Cu": "2 Cu at 2.57 and 2.70 Å, 6 Zr at 2.69 to 2.84 Å and 2 Mg at 2.92 Å"}, "lowest_mixture_of_other_formulas": [{"formula": "MgZrCu2", "space_group": "Fm-3m", "share_of_atoms": 0.6, "formation_energy_eV_per_atom": -0.182, "structure_is_by_analogy": true}, {"formula": "Zr2Cu", "space_group": "I4/mmm", "share_of_atoms": 0.3, "formation_energy_eV_per_atom": -0.128, "structure_is_from": "the Materials Project"}, {"formula": "MgZr", "space_group": "P4/nmm", "share_of_atoms": 0.1, "formation_energy_eV_per_atom": -0.023, "structure_is_from": "OQMD"}], "energy_above_that_mixture_meV_per_atom": -3}, "notes_on_the_results": {"notes": ["The relaxed crystal is itself among the listed phases, one built by analogy with a form of Zr₂Cu₂In.", "The magnetic order is undecided, since the lowest states are too close to rank with confidence. DFT often gives a metal weak moments that the real one lacks, so this one's may not be real."]}, "run_times": {"relaxation_and_ground_state": ["The learned potential PET-MAD, first guess at the structure, which DFT may not use (20 atoms): 10 s on 4 vCPUs (AMD EPYC).", "r²SCAN single point, 4 runs (20 atoms): from 17 s (96 k-points, light settings) to 48 s (96 k-points, spin-polarised, light settings) on 4 vCPUs (Intel Xeon), summing to 2.2 min.", "r²SCAN single point, 46 runs (spin-polarised): from 16 s (20 atoms, 128 k-points, light settings) to 2.7 min (40 atoms, 4×4×4 k-mesh, light settings) on 16 vCPUs, summing to 45 min.", "r²SCAN relaxation, 2 runs (20 atoms, spin-polarised, 5 steps): 42 s (108 k-points) and 2.1 min (250 k-points) on 16 vCPUs (Intel Xeon).", "r²SCAN single point with band energies (20 atoms, 250 k-points, bands at 88 k-points, spin-polarised): 46 s on 16 vCPUs (Intel Xeon).", "Together these used 13 vCPU-hours."]}}